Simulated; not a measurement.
{"formula": "SrIF", "space_group": "P4/nmm", "property": "orbital make-up of the electronic states", "method": {"name": "r²SCAN+rVV10, with Löwdin's projections of the states", "program": "our DFT code", "known_error": "In our tests on 61 crystals, our DFT code and VASP agreed within 0.05 eV on a centre and 1 point on a share nine times in ten, but another choice of orbitals often changes a share by 10 to 60% of itself, and typically moves a centre by 0.1 eV, or by 0.3 for an early metal's d and 0.7 for a metal's p."}, "notes": ["Our DFT code projects the states on free atoms' orbitals, made orthogonal by Löwdin's method, and our own script averages over energy, so counts and shares are approximate.", "A shell's centre is the mean energy of the middle 80% of its filled states, over all its element's atoms, and its marks are the means around their 10% and 90% points. Its count includes its share of the bonds, so a formally empty shell has one too.", "What a shell has below the lowest energy that is counted, as in the 2s bands of N, O and F, is left out, so its count can be short.", "Energies are from the valence-band top, and states are counted down to −12 eV. A shell may have gaps between its marks, so its centre is a mean and needn't be a level. Weight in a distant band can pull a mark far out, and the centre too.", "The shares of the highest filled and the lowest empty state are means over any states that are degenerate with them. Those within 0.3 eV can differ, since a flatter band nearby can outweigh that state.", "The rest of the states lies in shells that aren't named, such as most elements' outer s, or in no orbital, as between the atoms. At the lowest empty state it is so large that the named shells are a poor description. Most metals' empty p shells aren't projected on, so their neighbours' counts and shares take in part of that weight.", "The empty d shell of Sr is projected on for the shares, and not for the counts.", "The d shell of Sr is wide enough to take in part of the neighbours' states, so its weight in the filled states can be too high.", "These states are calculated without spin–orbit coupling, which would split I 5p.", "The remaining notes are on the crystal's structure and ground state.", "The gap of a halide in r²SCAN+rVV10 is typically 25 to 35% too narrow, by our tests.", "With spin–orbit coupling a gap in r²SCAN+rVV10 is usually too narrow, so it needn't be nearer the real one than the gap without."], "caution": "The crystal's structure or ground state is in some doubt; see the notes after the results.", "values": {"filled_shells": {"I 5p": {"electrons_per_atom": 5.7, "centre_eV": -0.95, "lower_mark_eV": -1.9, "upper_mark_eV": -0.2}, "F 2p": {"electrons_per_atom": 5.8, "centre_eV": -4.28, "lower_mark_eV": -4.7, "upper_mark_eV": -3.8}}, "shares_within_0.3_eV_of_the_valence_band_top_percent": {"I 5p": 90, "Sr 4d": 6, "F 2p": 2, "the rest": 2}, "shares_within_0.3_eV_of_the_conduction_band_bottom_percent": {"Sr 4d": 60, "F 2p": 1, "I 5p": 1, "the rest": 38}, "shares_of_the_highest_filled_state_percent": {"I 5p": 93, "Sr 4d": 5, "F 2p": 1, "the rest": 1}, "shares_of_the_lowest_empty_state_percent": {"Sr 4d": 39, "F 2p": 1, "I 5p": 1, "the rest": 59}}, "structure": {"origin_choice": 2, "cell": {"a": 4.245, "c": 8.784}, "sites": [["Sr", "2c", 0.25, 0.25, 0.1505], ["I", "2c", 0.25, 0.25, 0.6682], ["F", "2a", 0.75, 0.25, 0]], "relaxed_in": "r²SCAN+rVV10", "starting_structure": "a calculated one from the Materials Project"}, "ground_state": {"method": "r²SCAN+rVV10", "program": "our DFT code", "energy_above_hull_meV_per_atom": 0, "magnetic_order": "none"}, "notes_on_the_results": {"notes": ["The remaining notes are on the crystal's structure and ground state.", "Learned potentials relaxed some other structures of this formula and put them higher, and DFT didn't calculate them, so one may still be lower."]}, "run_times": {"this_property": ["Our DFT code, r²SCAN+rVV10 single point with density of states, 2 runs (6 atoms, 108 k-points, 1,183-point k-mesh for the density of states): 14 to 18 s each on 16 vCPUs (Intel Xeon).", "Of these, the runs added for the analysis of the shells (methods run: r²SCAN+rVV10) used 3.7 vCPU-minutes.", "Of these, the runs added for the analysis of the band edges (methods run: r²SCAN+rVV10) used 4.8 vCPU-minutes.", "A calculation may also rest on runs that weren't added for it."]}}